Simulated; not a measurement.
{"formula": "ZnSiO3", "space_group": "Ibam", "property": "band gap", "method": {"name": "HSE06, without phonons or spin–orbit coupling, but for the values that name the coupling", "program": "dft"}, "notes": ["Coordinates of k are in the reciprocal axes of the conventional cell."], "caution": "The crystal's structure or ground state is in some doubt; see the notes after the results.", "values": {"band_gap_eV": 5.71, "gap_type": "indirect", "valence_top_at": "zone-boundary point k = (0, 0.5, 0.5)", "conduction_bottom_at": "Γ", "least_direct_gap_eV": 5.79, "least_direct_gap_at": "Γ", "band_gap_with_spin_orbit_eV": 5.7}, "structure": {"cell": {"a": 9.385, "b": 9.625, "c": 5.469}, "sites": [["Zn", "8g", 0, 0.1886, 0.25], ["Si", "8j", 0.2084, 0.4179, 0], ["O", "8f", 0.3347, 0, 0.25], ["O", "8j", 0.12, 0.8963, 0], ["O", "8j", 0.1189, 0.274, 0]], "relaxed_in": "r²SCAN", "starting_structure": "a calculated one from the Alexandria database"}, "ground_state": {"method": "r²SCAN", "program": "dft", "energy_above_hull_meV_per_atom": 39, "band_gap_eV": 4.34, "magnetic_order": "none"}, "notes_on_the_results": {"notes": ["The gap with spin–orbit coupling is HSE06's, less the 0.01 eV that the coupling takes from the gap in r²SCAN on this structure.", "The remaining notes are on the crystal's structure and ground state.", "The crystal's relaxation moved far from the starting structure.", "Another structure of this formula, a measured one (COD 2106565) in space group C2/c, lies 11 meV per atom below the crystal."], "on_the_method": {"known_error": "In our tests on crystals other than halides to which it gave 4 to 6 eV, HSE06 missed 14 measured band gaps by 0.4 eV on average, nearly always too narrow, and 28 edges of absorption by as much, either way."}}, "run_times": {"this_property": ["HSE06 single point with band energies (20 atoms, 24 k-points, bands at 3 k-points): 22 s on 16 vCPUs (AMD EPYC).", "r²SCAN+SOC single point with band energies (20 atoms, 45 k-points, with a search for the band edges over many further k-points): 15 s on 16 vCPUs (AMD EPYC).", "Together these used 9.9 vCPU-minutes.", "Of these, the runs added for a study of the band edges with spin–orbit coupling (methods run: r²SCAN+SOC) used 4.0 vCPU-minutes.", "A calculation may also rest on runs that weren't added for it."]}}